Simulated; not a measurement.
{"formula": "Dy3CuGeSe7", "space_group": "P6_3", "property": "point defect", "of": {"defect": "Zr on Dy's site"}, "method": {"name": "DD-RSH-CAM supercell at one k-point, with the atoms held where r²SCAN left them after a search in PBEsol, and corrected for its size", "program": "VASP 6.6.1, with our DFT code for the band gap and the permittivities, and pydefect 0.10.1 for the correction", "known_error": "Seventeen donors' levels were 0.19 eV from measured ones on average, but the six deeper than 0.1 eV were 0.4 off and the worst 1.7."}, "notes": ["Charges from +1 to −3 were calculated, in a supercell of 48 atoms whose images lie 10.2 Å apart. There, at one mean-value k-point, away from Γ, VASP relaxed 20 defect structures with PBEsol, and then, with r²SCAN, the best at each charge that the defect held. A relaxation stops, often at its first step in the second functional, once it is predicted to gain under 4 meV more in the first or 8 meV in the second, and that gain is counted. One that runs out of steps may have up to 50 meV left. The size correction (after Kumagai and Oba) uses a static permittivity of 16.3 to 16.6 by axis.", "Only the nearest neighbours are listed, so longer bonds may be left out.", "The remaining notes are on the crystal's structure and ground state.", "Dy is calculated as trivalent, with its 4f electrons held in the core, so their moment and levels are left out. Its PAW file is pslibrary's, regenerated with an added f projector that was set by agreement with VASP.", "r²SCAN puts Cu's and Ag's filled d levels too high, so such a compound's gap is typically 0.6 to 1.1 eV too narrow, and can close."], "caution": "Some of these results are doubtful; see the notes after them.", "values": {"host_band_gap_eV": 2.28, "stable_charges": null, "transition_levels": [{"charges": "+1/0", "above_valence_band_eV": 1.7, "below_conduction_band_eV": 0.58}, {"charges": "0/-3", "above_valence_band_eV": null, "below_conduction_band_eV": null}]}, "structure": {"cell": {"a": 10.234, "c": 6.168}, "sites": [["Dy", "6c", 0.1411, 0.3574, 0], ["Cu", "2a", 0, 0, 0.4271], ["Ge", "2b", "1/3", "2/3", 0.5832], ["Se", "2b", "1/3", "2/3", 0.2031], ["Se", "6c", 0.0931, 0.5719, 0.746], ["Se", "6c", 0.107, 0.262, 0.4485]], "relaxed_in": "r²SCAN", "starting_structure": "a measured one from the Crystallography Open Database"}, "ground_state": {"method": "r²SCAN", "program": "our DFT code", "energy_above_hull_meV_per_atom": 7, "magnetic_order_without_4f_moments": "none"}, "notes_on_the_results": {"notes": ["VASP then ran DD-RSH-CAM on five of the defect's structures and on the perfect cell, with the atoms held. Those are the states that were stable in r²SCAN or might become so, with any other spin that lay lowest in PBEsol but that neither of the two could hold, and the hybrid hasn't tested any other charge. The valence-band top is the perfect cell's highest level, moved by r²SCAN's step from its k-point to the true top, and the gap of 2.3 eV is DD-RSH-CAM's by our DFT code. The 4f electrons of Dy are held in the core, so any band edge, level or trapping that they would bring is left out. DD-RSH-CAM's share of exact exchange falls from 100% at short range to 12% at long range, which is the inverse of the crystal's electronic permittivity, and is half way between at 0.4 Å. In our tests DD-RSH-CAM gives Cu₂O its measured gap, but makes those of CuCl, CuBr and CuI 0.5 to 0.8 eV too wide.", "The study in r²SCAN has these doubts. The charge −1 misses being stable by 0.31 eV. But its electron is taken to move with the conduction-band bottom from r²SCAN to HSE06, which adds 0.35 eV, while those at −3 aren't, in much the same structure. So it may be stable, and its energy and levels aren't settled. Whether a charge more negative than 0 is stable isn't known, since that turns on an energy that this method can't give. The hybrid ran only on its structures, so a level beside a charge of −1 isn't settled here either.", "As the Fermi level rises through the gap, the defect's charge seems to go from +1 to 0, then −3. (+1/0) lies 1.70 eV above the valence-band top and 0.58 eV below the conduction-band bottom. (0/−3) isn't settled, and came out 2.20 eV above the valence-band top and 0.08 eV below the conduction-band bottom. It takes more than one electron at once (negative U), and there the charge −1 lies 0.11 eV higher and −2 lies 0.14 eV higher.", "Counting from the valence-band top, the study from r²SCAN's energies, in HSE06's gap of 2.0 eV, has (+1/0) at 1.62 eV; (0/−3) at 1.91 eV. That puts (+1/0) 0.42 eV and (0/−3) 0.12 eV below HSE06's conduction-band bottom. Not all of that study's levels are settled.", "At a charge of +1, it has 7 Se at 2.69 to 3.14 Å and 1 Cu at 3.07 Å, where Dy had 7 Se at 2.84 to 3.21 Å and 1 Cu at 3.22 Å. At a charge of 0, with one unpaired electron and 81% of the atoms' spin on one Zr, it has 7 Se at 2.81 to 3.18 Å and 1 Cu at 3.22 Å, where Dy had 7 Se at 2.84 to 3.21 Å and 1 Cu at 3.22 Å. At a charge of −3, it has 7 Se at 2.75 to 3.01 Å and 1 Cu at 3.29 Å, where Dy had 7 Se at 2.84 to 3.21 Å and 1 Cu at 3.22 Å.", "Where Zr has a partly filled d or f shell, its levels are less sure, since its structures and spins come from semilocal functionals, and a hybrid too can misplace such a shell. That near the conduction-band bottom, and at so high a charge, (0/−3) may not lie in the gap at all, given the error of the correction for the cell's size. At a charge of −1 the extra electrons spread widely from each of the search's usual starting structures that settled in PBEsol, whose conduction band lies too low. So four distorted starting structures were relaxed again at a k-point where that band lies 0.29 eV higher. None gave a settled structure with those electrons localised in the gap. A DX centre isn't ruled out."]}, "run_times": {"this_property": ["Our DFT code, r²SCAN DFPT permittivity and Born charges with their ground state (24 atoms, 45 k-points, 288-point k-mesh for the field's response in a reduced basis): 21 min on 16 vCPUs (AMD EPYC).", "Our DFT code, RPA@r²SCAN dielectric matrix at one q-point with its ground state (24 atoms, 2 k-points, 2,334 empty bands, 100 eV screening cutoff): 2.2 min on 16 vCPUs (AMD EPYC).", "Our DFT code, DD-RSH-CAM single point (24 atoms, 45 k-points): 5.0 min on 32 vCPUs (Intel Xeon).", "Our DFT code, DD-RSH-CAM's screened stand-in single point with band energies (24 atoms, 45 k-points, bands at 2 k-points): 6.5 min on 32 vCPUs (AMD EPYC).", "Our DFT code, r²SCAN single point (24 atoms, 36 k-points): 47 s on 4 vCPUs (AMD EPYC).", "Our DFT code, HSE06 single point with band energies (24 atoms, 45 k-points, bands at 2 k-points): 5.0 min on 32 vCPUs (AMD EPYC).", "Our DFT code, r²SCAN single point with band energies (24 atoms, 45 k-points, bands at 4 k-points): 56 s on 4 vCPUs (AMD EPYC).", "Our DFT code, r²SCAN DFPT Γ-point phonons, permittivity and Born charges with their ground state (24 atoms, 45 k-points, 288-point k-mesh for the field's response in a reduced basis): 59 min on 16 vCPUs (AMD EPYC).", "pydefect, finite-size charge corrections, 27 runs: 2 to 4 s each on 4 vCPUs, summing to 69 s.", "Its runs, timed or not, include those on the perfect crystal, and the semilocal search for the defect's structures."]}}